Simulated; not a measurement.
{"material": "Ni(111) on LaScO₃(001) (orthorhombic perovskite structure)", "family": "metal films on oxides and halides", "design": {"metal": "Ni(111)", "substrate": "LaScO3(001)"}, "interface": "Ni(111) on LaScO₃(001) (orthorhombic perovskite structure)", "metal_structure": "fcc", "model": "A clean film on a clean face, at 0 K. It is strained to a common cell with at least six of its atoms to a layer, and never to a smaller one or a multiple of that, even where the two lattices match, so it usually meets the face at many different sites. The work of adhesion is the work to part them, or twice the metal's surface energy if that is less. The contact angle follows from it by the Young–Dupré equation.", "method": "r²SCAN+rVV10 with PAW at 450 eV, in the DFT code. The learned potential PET-MAD searched for the face's reconstruction and the film's placing, and DFT relaxed the lowest that it found, with the ceramic's lower half held and the film's outer layers rigid. There is no dipole correction. Each material's crystal and surface energy, and an insulator's band edges, were calculated once beforehand, and aren't among this design's timed runs.", "check_against_measurements": {"summary": "The work of adhesion was compared with published wetting, mostly read at second hand (Harding 1970, Ogino 1973, Li 1992, Gladkikh 2015, and others). Nearly all is of liquid drops, whose works were divided by 0.78, the median ratio of the liquids' measured tensions to the calculated surface energies. On 46 pairs, changes were 0.73 J/m² off, against 0.84 for predicting none, but changes of substrate alone were no better than predicting none, and Fe, Co and Ni on silica came out about 1 J/m² too low. So the least change is supported only for a change of metal. A single contact angle, fitted to all pairs, does better, at 0.60. Pairs that reacted in the laboratory were left out, though some are allowed here, such as Ti on MgO. The angle was not scored, and the height and the barrier are unchecked. Three pairs that were found later, on Y₂O₃ and BaTiO₃, were missed by 0.4 to 0.6 J/m², and leave those figures nearly as they are. Only 16 of the listed crystals were compared, so the rest are unchecked, as are films of Sb, Bi and compounds.", "properties": {"work of adhesion": {"bar": "missed, with an error in a change of 0.73 J/m² where at most 0.45 was allowed, and 73% of signs right where 80% were needed", "least_change_taken_as_resolved": "0.8 J/m²"}}, "failed": {"a work of adhesion's change between two substrates": "an error in a change of 0.68 J/m², against a bar of 0.45 and 0.60 for predicting no change"}}, "known_limit": "The work to part is the strained film's, while the metal's surface energy is the unstrained one. The contact angle, the cap on the work of adhesion and any interface energy therefore mix the two, and may be biased where the strain changes the film's area by over 5%, as it does in this cell. The size of that bias wasn't calculated.", "warnings": ["The pair was screened for reactions by a potential with no spin, which can miss this metal's."], "work_of_adhesion_J_per_m2": 1.65, "work_to_part_J_per_m2": 1.65, "work_to_part_before_sides_relax_J_per_m2": 2.24, "work_to_part_by_PET_MAD_J_per_m2": 1.32, "contact_angle_degrees": 109, "metal_surface_energy_J_per_m2": 2.47, "ceramic_surface_energy_mean_of_both_faces_J_per_m2": 1.52, "first_layer_above_highest_ceramic_atom_angstrom": 1.74, "first_layer_to_nearest_ceramic_atom": {"Ni–O": {"least_angstrom": 1.88, "mean_angstrom": 2.67}, "Ni–La": {"least_angstrom": 2.97, "mean_angstrom": 3.48}, "Ni–Sc": {"least_angstrom": 2.84, "mean_angstrom": 3.52}}, "in_the_top_angstrom_of_a_cell_of_the_bare_face": "3 O, 2 La and 2 Sc", "area_angstrom2": 93.2, "film_principal_strains": [-0.0494, -0.0574], "angle_as_laid_between_film_shortest_in_plane_bond_and_face_shortest_repeat_degrees": 0.0, "k_mesh": [3, 2, 1], "electron_barrier_with_HSE06_edges_eV": 2.5, "ceramic_HSE06_gap_on_its_mesh_eV": 5.86, "barrier_range_over_the_middle_atoms_eV": 0.4, "barrier_definition": "The bulk's HSE06 conduction edge, lined up on the electrostatic potential at the slab's middle atoms, less the slab's r²SCAN+rVV10 Fermi level. The range is the span of those atoms' line-ups. That span is between single sites of a thin, relaxed slab, and isn't the mean's error. In 173 test designs the innermost atoms alone moved the mean by at most about 0.25 eV.", "bulk_HSE06_and_r2SCAN_edges_seconds_on_16_CPUs": 309, "crystals": ["LaScO₃ is indexed in Pnma, with a = 5.776 Å, b = 8.071 Å, c = 5.665 Å, as DFT relaxed it. It started from the Crystallography Open Database's entry 1532823, which PET-MAD relaxed first."], "structure_relaxed_by_PET_MAD": {"cell_angstrom": [[0.0, 8.071, 0.0], [-11.551, 0.0, 0.0], [0.0, 0.0, 29.254]], "elements": ["O", "O", "O", "O", "O", "O", "La", "La", "Sc", "Sc", "Sc", "Sc", "La", "La", "O", "O", "O", "O", "O", "O", "O", "O", "O", "O", "O", "O", "La", "La", "Sc", "Sc", "Sc", "Sc", "La", "La", "O", "O", "O", "O", "O", "O", "O", "O", "O", "O", "O", "O", "La", "La", "Sc", "Sc", "Sc", "Sc", "La", "La", "O", "O", "O", "O", "O", "O", "O", "O", "O", "O", "O", "O", "La", "La", "Sc", "Sc", "Sc", "Sc", "La", "La", "O", "O", "O", "O", "O", "O", "Ni", "Ni", "Ni", "Ni", "Ni", "Ni", "Ni", "Ni", "Ni", "Ni", "Ni", "Ni", "Ni", "Ni", "Ni", "Ni", "Ni", "Ni", "Ni", "Ni", "Ni", "Ni", "Ni", "Ni", "Ni", "Ni", "Ni", "Ni", "Ni", "Ni", "Ni", "Ni", "Ni", "Ni", "Ni", "Ni", "Ni", "Ni", "Ni", "Ni", "Ni", "Ni", "Ni", "Ni", "Ni", "Ni", "Ni", "Ni", "Ni", "Ni", "Ni", "Ni", "Ni", "Ni", "Ni", "Ni", "Ni", "Ni", "Ni", "Ni", "Ni", "Ni", "Ni", "Ni", "Ni", "Ni", "Ni", "Ni", "Ni", "Ni", "Ni", "Ni", "Ni", "Ni", "Ni", "Ni", "Ni", "Ni", "Ni", "Ni"], "positions_angstrom": [[-2.062, 4.114, 5.5], [-7.838, 4.114, 5.5], [-2.063, 8.003, 5.502], [-7.838, 8.003, 5.502], [-11.281, 2.022, 5.806], [-5.505, 2.022, 5.806], [-3.078, 6.058, 6.321], [-8.854, 6.058, 6.321], [-6.022, 0.083, 6.372], [-0.246, 0.083, 6.372], [-6.022, 3.96, 6.371], [-0.246, 3.96, 6.371], [-3.091, 2.023, 6.149], [-8.867, 2.023, 6.149], [-5.626, 6.058, 6.53], [-11.402, 6.058, 6.53], [-4.145, 3.757, 7.514], [-9.921, 3.757, 7.514], [-4.145, 0.295, 7.516], [-9.921, 0.295, 7.516], [-1.11, 3.684, 8.126], [-6.886, 3.684, 8.126], [-1.109, 0.357, 8.128], [-6.885, 0.357, 8.128], [-2.651, 6.056, 8.607], [-8.427, 6.056, 8.607], [-5.522, 2.021, 9.157], [-11.298, 2.021, 9.157], [-2.899, 8.07, 9.166], [-8.675, 8.07, 9.166], [-2.899, 4.042, 9.165], [-8.675, 4.042, 9.165], [-0.192, 6.056, 9.18], [-5.967, 6.056, 9.18], [-3.073, 2.02, 9.693], [-8.848, 2.02, 9.693], [-4.596, 4.453, 10.339], [-10.372, 4.453, 10.339], [-4.596, 7.654, 10.339], [-10.372, 7.654, 10.339], [-1.713, 4.457, 10.863], [-7.471, 4.468, 10.866], [-1.714, 7.651, 10.864], [-7.474, 7.642, 10.868], [-0.187, 2.019, 11.504], [-5.988, 2.021, 11.506], [-3.109, 6.055, 11.932], [-8.908, 6.053, 11.991], [-5.799, 8.065, 12.02], [0.004, 8.061, 12.018], [-5.8, 4.045, 12.02], [0.006, 4.049, 12.021], [-2.635, 2.027, 12.068], [-8.439, 2.019, 12.058], [-5.544, 6.057, 12.558], [-11.363, 6.056, 12.555], [-4.078, 3.608, 13.191], [-9.718, 3.731, 13.044], [-4.071, 0.434, 13.185], [-9.729, 0.31, 13.062], [-1.255, 3.687, 13.671], [-6.95, 3.67, 13.781], [-1.241, 0.337, 13.686], [-6.946, 0.369, 13.782], [-2.785, 6.057, 14.368], [-8.389, 6.058, 14.427], [-5.561, 2.021, 14.846], [0.021, 2.016, 14.964], [-2.952, -0.001, 14.834], [-8.755, 0.01, 14.858], [-2.948, 4.042, 14.836], [-8.76, 4.032, 14.855], [-0.312, 6.073, 14.889], [-5.973, 6.051, 14.86], [-2.872, 2.022, 15.284], [-8.988, 2.025, 15.337], [-4.746, 4.186, 15.9], [-10.67, 4.236, 15.532], [-4.748, 7.914, 15.898], [-10.646, 7.89, 15.598], [-2.447, 14.144, 17.592], [-2.466, 10.098, 17.136], [-3.64, 8.074, 17.543], [-4.785, 14.134, 17.799], [-3.64, 12.134, 17.564], [-4.766, 10.098, 17.799], [-5.95, 8.081, 17.391], [-7.113, 14.135, 17.663], [-5.955, 12.126, 17.39], [-7.072, 10.105, 17.675], [-8.218, 8.065, 17.678], [-9.396, 14.13, 17.702], [-8.242, 12.116, 17.709], [-9.324, 10.095, 17.253], [-10.554, 8.06, 17.433], [-0.173, 14.133, 17.8], [-10.568, 12.133, 17.385], [-0.162, 10.094, 17.766], [-1.311, 8.081, 17.544], [-1.325, 12.109, 17.58], [-1.329, 14.842, 19.726], [-1.325, 10.793, 19.69], [-2.478, 8.801, 19.528], [-3.613, 14.842, 19.721], [-2.471, 12.815, 19.639], [-3.604, 10.802, 19.694], [-4.78, 8.768, 19.72], [-5.946, 14.841, 19.71], [-4.781, 12.801, 19.72], [-5.941, 10.805, 19.713], [-7.08, 8.773, 19.678], [-8.251, 14.834, 19.737], [-7.076, 12.806, 19.676], [-8.254, 10.779, 19.7], [-9.421, 8.794, 19.584], [-10.552, 14.844, 19.722], [-9.405, 12.808, 19.72], [-10.536, 10.8, 19.657], [-0.165, 8.765, 19.702], [-0.155, 12.787, 19.702], [-0.158, 7.445, 21.753], [-0.158, 11.481, 21.753], [-1.313, 9.463, 21.753], [-2.468, 7.445, 21.753], [-1.313, 13.499, 21.753], [-2.468, 11.481, 21.753], [-3.623, 9.463, 21.753], [-4.779, 7.445, 21.753], [-3.623, 13.499, 21.753], [-4.779, 11.481, 21.753], [-5.934, 9.463, 21.753], [-7.089, 7.445, 21.753], [-5.934, 13.499, 21.753], [-7.089, 11.481, 21.753], [-8.244, 9.463, 21.753], [-9.399, 7.445, 21.753], [-8.244, 13.499, 21.753], [-9.399, 11.481, 21.753], [-10.554, 9.463, 21.753], [-10.554, 13.499, 21.753], [-2.468, 14.172, 23.754], [-2.468, 10.136, 23.754], [-3.623, 8.118, 23.754], [-4.779, 14.172, 23.754], [-3.623, 12.154, 23.754], [-4.779, 10.136, 23.754], [-5.934, 8.118, 23.754], [-7.089, 14.172, 23.754], [-5.934, 12.154, 23.754], [-7.089, 10.136, 23.754], [-8.244, 8.118, 23.754], [-9.399, 14.172, 23.754], [-8.244, 12.154, 23.754], [-9.399, 10.136, 23.754], [-10.554, 8.118, 23.754], [-0.158, 14.172, 23.754], [-10.554, 12.154, 23.754], [-0.158, 10.136, 23.754], [-1.313, 8.118, 23.754], [-1.313, 12.154, 23.754]]}, "structure_relaxed_by_DFT": {"cell_angstrom": [[0.0, 8.071, 0.0], [-11.551, 0.0, 0.0], [0.0, 0.0, 29.254]], "elements": ["O", "O", "O", "O", "O", "O", "La", "La", "Sc", "Sc", "Sc", "Sc", "La", "La", "O", "O", "O", "O", "O", "O", "O", "O", "O", "O", "O", "O", "La", "La", "Sc", "Sc", "Sc", "Sc", "La", "La", "O", "O", "O", "O", "O", "O", "O", "O", "O", "O", "O", "O", "La", "La", "Sc", "Sc", "Sc", "Sc", "La", "La", "O", "O", "O", "O", "O", "O", "O", "O", "O", "O", "O", "O", "La", "La", "Sc", "Sc", "Sc", "Sc", "La", "La", "O", "O", "O", "O", "O", "O", "Ni", "Ni", "Ni", "Ni", "Ni", "Ni", "Ni", "Ni", "Ni", "Ni", "Ni", "Ni", "Ni", "Ni", "Ni", "Ni", "Ni", "Ni", "Ni", "Ni", "Ni", "Ni", "Ni", "Ni", "Ni", "Ni", "Ni", "Ni", "Ni", "Ni", "Ni", "Ni", "Ni", "Ni", "Ni", "Ni", "Ni", "Ni", "Ni", "Ni", "Ni", "Ni", "Ni", "Ni", "Ni", "Ni", "Ni", "Ni", "Ni", "Ni", "Ni", "Ni", "Ni", "Ni", "Ni", "Ni", "Ni", "Ni", "Ni", "Ni", "Ni", "Ni", "Ni", "Ni", "Ni", "Ni", "Ni", "Ni", "Ni", "Ni", "Ni", "Ni", "Ni", "Ni", "Ni", "Ni", "Ni", "Ni", "Ni", "Ni"], "positions_angstrom": [[-2.062, 4.114, 5.5], [-7.838, 4.114, 5.5], [-2.063, 8.003, 5.502], [-7.838, 8.003, 5.502], [-11.281, 2.022, 5.806], [-5.505, 2.022, 5.806], [-3.078, 6.058, 6.321], [-8.854, 6.058, 6.321], [-6.022, 0.083, 6.372], [-0.246, 0.083, 6.372], [-6.022, 3.96, 6.371], [-0.246, 3.96, 6.371], [-3.091, 2.023, 6.149], [-8.867, 2.023, 6.149], [-5.626, 6.058, 6.53], [-11.402, 6.058, 6.53], [-4.145, 3.757, 7.514], [-9.921, 3.757, 7.514], [-4.145, 0.295, 7.516], [-9.921, 0.295, 7.516], [-1.11, 3.684, 8.126], [-6.886, 3.684, 8.126], [-1.109, 0.357, 8.128], [-6.885, 0.357, 8.128], [-2.651, 6.056, 8.607], [-8.427, 6.056, 8.607], [-5.522, 2.021, 9.157], [-11.298, 2.021, 9.157], [-2.899, 8.07, 9.166], [-8.675, 8.07, 9.166], [-2.899, 4.042, 9.165], [-8.675, 4.042, 9.165], [-0.192, 6.056, 9.18], [-5.967, 6.056, 9.18], [-3.073, 2.02, 9.693], [-8.848, 2.02, 9.693], [-4.596, 4.453, 10.339], [-10.372, 4.453, 10.339], [-4.596, 7.654, 10.339], [-10.372, 7.654, 10.339], [-1.71, 4.459, 10.853], [-7.482, 4.457, 10.864], [-1.711, 7.655, 10.855], [-7.483, 7.656, 10.865], [-0.175, 2.02, 11.525], [-5.96, 2.02, 11.513], [-3.114, 6.056, 11.942], [-8.897, 6.056, 11.986], [-5.798, 8.068, 12.014], [0.001, 8.056, 12.007], [-5.798, 4.044, 12.014], [0.002, 4.056, 12.007], [-2.641, 2.02, 12.072], [-8.43, 2.02, 12.069], [-5.586, 6.056, 12.534], [-11.366, 6.056, 12.538], [-4.059, 3.652, 13.152], [-9.753, 3.704, 13.076], [-4.061, 0.389, 13.155], [-9.758, 0.34, 13.08], [-1.237, 3.706, 13.672], [-6.941, 3.676, 13.77], [-1.237, 0.333, 13.674], [-6.943, 0.366, 13.768], [-2.784, 6.056, 14.366], [-8.412, 6.058, 14.392], [-5.55, 2.019, 14.844], [0.148, 2.02, 14.818], [-2.951, -0.001, 14.812], [-8.744, 0.005, 14.859], [-2.95, 4.042, 14.806], [-8.744, 4.038, 14.858], [-0.27, 6.058, 14.862], [-5.965, 6.056, 14.836], [-2.973, 2.022, 15.201], [-8.956, 2.023, 15.287], [-4.754, 4.205, 15.866], [-10.639, 4.23, 15.577], [-4.756, 7.897, 15.871], [-10.638, 7.888, 15.582], [-2.463, 14.148, 17.712], [-2.468, 10.107, 17.072], [-3.646, 8.092, 17.569], [-4.79, 14.154, 17.846], [-3.652, 12.141, 17.566], [-4.756, 10.12, 17.856], [-5.955, 8.101, 17.422], [-7.115, 14.143, 17.728], [-5.959, 12.132, 17.418], [-7.081, 10.11, 17.752], [-8.232, 8.078, 17.728], [-9.402, 14.141, 17.774], [-8.244, 12.119, 17.747], [-9.343, 10.1, 17.264], [-10.563, 8.067, 17.451], [-0.186, 14.142, 17.834], [-10.57, 12.135, 17.448], [-0.18, 10.099, 17.777], [-1.335, 8.095, 17.652], [-1.345, 12.102, 17.69], [-1.326, 14.834, 19.794], [-1.326, 10.78, 19.747], [-2.482, 8.782, 19.607], [-3.622, 14.828, 19.778], [-2.476, 12.798, 19.706], [-3.61, 10.788, 19.748], [-4.782, 8.759, 19.761], [-5.943, 14.827, 19.764], [-4.786, 12.795, 19.754], [-5.938, 10.79, 19.773], [-7.082, 8.76, 19.723], [-8.252, 14.826, 19.798], [-7.08, 12.794, 19.721], [-8.256, 10.777, 19.75], [-9.414, 8.778, 19.634], [-10.557, 14.828, 19.76], [-9.408, 12.795, 19.746], [-10.541, 10.786, 19.661], [-0.16, 8.761, 19.735], [-0.159, 12.785, 19.751], [-0.161, 7.422, 21.812], [-0.161, 11.458, 21.812], [-1.316, 9.44, 21.812], [-2.472, 7.422, 21.812], [-1.316, 13.476, 21.812], [-2.472, 11.458, 21.812], [-3.627, 9.44, 21.812], [-4.782, 7.422, 21.812], [-3.627, 13.476, 21.812], [-4.782, 11.458, 21.812], [-5.937, 9.44, 21.812], [-7.092, 7.422, 21.812], [-5.937, 13.476, 21.812], [-7.092, 11.458, 21.812], [-8.247, 9.44, 21.812], [-9.403, 7.422, 21.812], [-8.247, 13.476, 21.812], [-9.403, 11.458, 21.812], [-10.558, 9.44, 21.812], [-10.558, 13.476, 21.812], [-2.472, 14.148, 23.813], [-2.472, 10.113, 23.813], [-3.627, 8.095, 23.813], [-4.782, 14.148, 23.813], [-3.627, 12.131, 23.813], [-4.782, 10.113, 23.813], [-5.937, 8.095, 23.813], [-7.092, 14.148, 23.813], [-5.937, 12.131, 23.813], [-7.092, 10.113, 23.813], [-8.247, 8.095, 23.813], [-9.403, 14.148, 23.813], [-8.247, 12.131, 23.813], [-9.403, 10.113, 23.813], [-10.558, 8.095, 23.813], [-0.161, 14.148, 23.813], [-10.558, 12.131, 23.813], [-0.161, 10.113, 23.813], [-1.316, 8.095, 23.813], [-1.316, 12.131, 23.813]]}, "run_times": ["search of a film's placings with PET-MAD (160 atoms): 224 s on 16 vCPUs (AMD EPYC).", "r²SCAN+rVV10 relaxation of a slab (160 atoms): 689 s on 60 vCPUs (AMD EPYC).", "r²SCAN+rVV10 relaxation of a slab, 4 runs (80 atoms): 57 to 1,682 s each on 16 vCPUs (AMD EPYC, Intel Xeon).", "r²SCAN+rVV10 levels of a slab (160 atoms): 159 s on 60 vCPUs (AMD EPYC)."]}